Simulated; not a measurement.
{"formula": "Cu2In3Ga", "space_group": "P-4m2", "property": "relaxed structure and formation energy", "method": {"name": "r²SCAN", "program": "dft", "known_error": "On alloys and other crystals with few anions or none in our tests, it missed measured formation enthalpies by 0.05 eV per atom and volumes by 1.5% on average. Its competing phases and elements may have used any of our builds. Put on one zero, their energies agreed within 0.13 meV per atom in nine of ten, but about one magnetic run in fifty ended in another state."}, "notes": ["A learned potential took the relaxation's first steps, and DFT finished it. No distortion of lower symmetry was looked for, except any that an order of spins or orbitals brings, so the crystal may be unstable against one.", "The hull is built from a list of measured and predicted phases of these elements, in the same method. Most of those were relaxed by a learned potential and then loosely by DFT, which in a few left the potential's cell as it was.", "In our tests the cohesive energies of 22 transition metals missed by 0.4 eV per atom on average, and a compound carries its elements' errors in proportion.", "The states at the Fermi level are averaged over about 0.1 eV.", "A label such as In1 counts that element's sites, in the structure's order.", "The formation energy is relative to fcc Cu, tetragonal In and α-Ga.", "Our list of phases has no other structure of this formula, so none was compared."], "values": {"formation_energy_eV_per_atom": -0.055, "energy_above_hull_meV_per_atom": 28, "cohesive_energy_eV_per_atom": 3.03, "band_gap_eV": 0.0, "states_at_fermi_level_per_eV_per_atom": 0.31, "unenhanced_sommerfeld_coefficient_mJ_per_K2_per_mol_of_atoms": 0.74, "density_g_per_cm3": 7.63, "volume_Å3_per_atom": 19.64, "magnetic_order": "none", "dimensions_of_bonding": 3, "is_polar": false, "nearest_neighbours_Å": {"Cu–Ga": 2.63, "Cu–In": 2.63}, "neighbours": {"Cu": "6 In (2 at 2.63 and 4 at 2.72 Å) and 2 Ga at 2.63 Å", "In1": "4 Cu at 2.72 Å, 4 In at 3.08 Å and 2 Ga at 3.10 Å", "In2": "4 Cu at 2.72 Å and 6 In (4 at 3.08 and 2 at 3.10 Å)", "In3": "4 Cu at 2.63 Å, 4 Ga at 3.08 Å and 2 In at 3.10 Å", "Ga": "4 Cu at 2.63 Å and 6 In (4 at 3.08 and 2 at 3.10 Å)"}, "lowest_mixture_of_other_formulas": [{"formula": "CuIn2", "space_group": "Fm-3m", "share_of_atoms": 0.75, "formation_energy_eV_per_atom": -0.078, "structure_is_by_analogy": true}, {"formula": "CuGa2", "space_group": "Fm-3m", "share_of_atoms": 0.25, "formation_energy_eV_per_atom": -0.099, "structure_is_by_analogy": true}], "energy_above_that_mixture_meV_per_atom": 28}, "structure": {"cell": {"a": 4.361, "c": 6.193}, "sites": [["Cu", "2g", 0, 0.5, 0.2618], ["In", "1a", 0, 0, 0], ["In", "1b", 0.5, 0.5, 0], ["In", "1c", 0.5, 0.5, 0.5], ["Ga", "1d", 0, 0, 0.5]], "relaxed_in": "r²SCAN", "before_relaxation": {"source": "a calculated one from the Open Quantum Materials Database", "space_group": "P-4m2", "cell": {"a": 4.423, "c": 6.281}, "sites": [["Cu", "2g", 0, 0.5, 0.261], ["In", "1a", 0, 0, 0], ["In", "1b", 0.5, 0.5, 0], ["In", "1c", 0.5, 0.5, 0.5], ["Ga", "1d", 0, 0, 0.5]]}}, "notes_on_the_results": {"notes": ["The CuGa₂ in the mixture lies 21 meV per atom below a measured form, which is in space group P4/mmm (COD 1524302).", "No lower state came from starting with parallel spins."]}, "run_times": {"relaxation_and_ground_state": ["The learned potential PET-MAD, first guess at the structure, which DFT may not use (6 atoms): 9 s on 4 vCPUs (AMD EPYC).", "r²SCAN single point, 5 runs (6 atoms): from 9 s (72 k-points, spin-polarised) to 17 s (720 k-points) on 4 vCPUs (Intel Xeon), summing to 62 s.", "r²SCAN relaxation (6 atoms, 288 k-points, 4 steps): 19 s on 4 vCPUs (Intel Xeon).", "r²SCAN relaxation (6 atoms, 720 k-points, 4 steps): 9 s on 16 vCPUs (AMD EPYC).", "r²SCAN single point with band energies (6 atoms, 392 k-points, bands at 186 k-points): 23 s on 4 vCPUs (Intel Xeon).", "Together these used 9.9 vCPU-minutes."]}}